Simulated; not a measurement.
{"series": "Rh(acac)(cod)* + O* → Rh(cyclo[CH2CH2CHCHCH2CHCHCH])(acac)* + OH* (acac is acetylacetonate, C5H7O2) (cod is 1,5-cyclooctadiene, C8H12), on the clean faces of conductors", "what_changes": "the face", "about": "These values are gathered from the members' own records, and the series may have further members that aren't given here. A pair of members is compared in the methods that have both. The methods disagree on it if two put it in opposite orders, each by more than any stated margin, and it's otherwise too close to tell if one is within that margin. Signs are counted likewise. A percentage is null where the mean size is within the margin. Agreement between methods doesn't show that they're right.", "quantities": [{"quantity": "the reaction's energy, in eV", "methods_and_checks": ["Plane-wave PAW DFT. rev-vdW-DF2 made the structures and vibrations, from starts that learned potentials proposed, and r²SCAN+rVV10, optB88-vdW and RPBE are single points on those structures. optB88-vdW is close kin to rev-vdW-DF2, so their agreement shows little, and RPBE has no dispersion, so it binds large fragments too weakly. A star marks what is adsorbed. Each fragment is alone in its cell on a clean face, where a film that grows is crowded and rough. Energies are electronic, with no zero-point energy unless they say so. Against 9 binding energies of H, O and small molecules on Ru, Rh and Ir, derived from measurements, the mean absolute error was 0.33 eV (29% of the mean size) in rev-vdW-DF2, 0.49 (43%) in r²SCAN+rVV10, 0.33 (29%) in optB88-vdW and 0.29 (25%) in RPBE. In rev-vdW-DF2, all of them were too strong. RPBE's error is mostly that of NH₃ and two alkanes, which it binds too weakly or not at all. In rev-vdW-DF2, 7 differences between them of over 0.2 eV (0.61 on average) were 25% off, and 100% had the right sign. So rev-vdW-DF2 missed our pass mark (0.2 eV and 25%, with differences under 50% off and 85% right in sign). Trends between faces are barely tested. No measured case had a halogen, a precursor or a large ligand, or was on Mo or a compound. In all 26 whole reactions that were checked against tabulated enthalpies (of metal halides, carbonyls and RuO₄), all four methods put the way from the gaseous precursor to the film too far uphill, by a mean 1.6 to 1.9 eV a molecule (47% to 57% of the mean size). Their spread doesn't show this error, and how it's shared among the steps is unknown."], "members": [{"member": "Rh(100)", "rev-vdW-DF2": -0.28, "r²SCAN+rVV10": -0.35, "optB88-vdW": -0.18, "RPBE": -0.03}, {"member": "Rh(111)", "note": "Rh(acac)(cod)* is taken as it lands from the gas, with no full bond from its Rh to the slab. A form with one may be much lower, and may be the one in which it lands on another face.", "rev-vdW-DF2": 0.0, "r²SCAN+rVV10": -0.14, "optB88-vdW": 0.13, "RPBE": 0.53}, {"member": "Rh(211)", "note": "Rh(cyclo[CH2CH2CHCHCH2CHCHCH])(acac)* has a ring that lies on the slab, and holds its Rh by only one carbon, so it's well on the way to splitting.", "rev-vdW-DF2": -0.88, "r²SCAN+rVV10": -0.95, "optB88-vdW": -0.93, "RPBE": -0.98}], "agreement": {"margin": 0.05, "all methods but RPBE": {"on_each_member's_sign": {"agree": 2, "disagree": 1}, "on_each_pair's_order": {"agree": 3, "disagree": 0}}, "all methods": {"on_each_member's_sign": {"agree": 1, "disagree": 1, "too_close_to_tell": 1}, "on_each_pair's_order": {"agree": 3, "disagree": 0}}, "r²SCAN+rVV10 against rev-vdW-DF2": {"on_each_member's_sign": {"agree": 2, "disagree": 0, "too_close_to_tell": 1}, "on_each_pair's_order": {"agree": 3, "disagree": 0}, "mean_difference": -0.0933, "mean_absolute_difference_as_percent_of_the_mean_size": 24.1, "mean_absolute_difference_in_changes_between_members_as_percent_of_their_mean_size": 8.0}, "optB88-vdW against rev-vdW-DF2": {"on_each_member's_sign": {"agree": 2, "disagree": 0, "too_close_to_tell": 1}, "on_each_pair's_order": {"agree": 3, "disagree": 0}, "mean_difference": 0.06, "mean_absolute_difference_as_percent_of_the_mean_size": 24.1, "mean_absolute_difference_in_changes_between_members_as_percent_of_their_mean_size": 20.5}, "RPBE against rev-vdW-DF2": {"on_each_member's_sign": {"agree": 1, "disagree": 0, "too_close_to_tell": 2}, "on_each_pair's_order": {"agree": 3, "disagree": 0}, "mean_difference": 0.227, "mean_absolute_difference_as_percent_of_the_mean_size": 75.9, "mean_absolute_difference_in_changes_between_members_as_percent_of_their_mean_size": 71.6}}}, {"quantity": "the barrier, as the rise from the reactants to the highest of them, the top and the products, in eV", "methods_and_checks": ["Plane-wave PAW DFT. rev-vdW-DF2 made the structures and vibrations, from starts that learned potentials proposed, and r²SCAN+rVV10, optB88-vdW and RPBE are single points on those structures. optB88-vdW is close kin to rev-vdW-DF2, so their agreement shows little, and RPBE has no dispersion, so it binds large fragments too weakly. A star marks what is adsorbed. Each fragment is alone in its cell on a clean face, where a film that grows is crowded and rough. Energies are electronic, with no zero-point energy unless they say so. Against 15 barriers of small molecules on Ru, Rh, Ir and NiAl, derived from measurements (three are those of functionals that match molecular beams, one of them RPBE), the mean absolute error was 0.41 eV (46% of the mean size) in rev-vdW-DF2, 0.50 (55%) in r²SCAN+rVV10, 0.35 (39%) in optB88-vdW and 0.16 (18%) in RPBE. On average rev-vdW-DF2 put the 7 from the gas 0.56 eV (77%) too low, the 5 splittings on the surface 0.29 eV (31%) too low and the 3 recombinations 0.28 eV (22%) too high. In rev-vdW-DF2, 29 differences between them of over 0.2 eV (0.87 on average) were 58% off, and 86% had the right sign. So rev-vdW-DF2 missed our pass mark (0.2 eV and 25%, with differences under 50% off and 85% right in sign). RPBE met it. Trends between faces are barely tested. No measured case had a halogen, a precursor or a large ligand, or was on Mo or a silicide. In all 26 whole reactions that were checked against tabulated enthalpies (of metal halides, carbonyls and RuO₄), all four methods put the way from the gaseous precursor to the film too far uphill, by a mean 1.6 to 1.9 eV a molecule (47% to 57% of the mean size). Their spread doesn't show this error, and how it's shared among the steps is unknown."], "members": [{"member": "Rh(100)", "rev-vdW-DF2": 1.25, "r²SCAN+rVV10": 1.42, "optB88-vdW": 1.21, "RPBE": 1.21}, {"member": "Rh(111)", "note": "Rh(acac)(cod)* is taken as it lands from the gas, with no full bond from its Rh to the slab. A form with one may be much lower, and may be the one in which it lands on another face.", "rev-vdW-DF2": 1.66, "r²SCAN+rVV10": 1.71, "optB88-vdW": 1.83, "RPBE": 2.07}, {"member": "Rh(211)", "note": "Rh(cyclo[CH2CH2CHCHCH2CHCHCH])(acac)* has a ring that lies on the slab, and holds its Rh by only one carbon, so it's well on the way to splitting. ", "rev-vdW-DF2": 1.58, "r²SCAN+rVV10": 1.67, "optB88-vdW": 1.53, "RPBE": 1.79}], "agreement": {"margin": 0.05, "all methods but RPBE": {"on_each_member's_sign": {"agree": 3, "disagree": 0}, "on_each_pair's_order": {"agree": 2, "disagree": 0, "too_close_to_tell": 1}}, "all methods": {"on_each_member's_sign": {"agree": 3, "disagree": 0}, "on_each_pair's_order": {"agree": 2, "disagree": 0, "too_close_to_tell": 1}}, "r²SCAN+rVV10 against rev-vdW-DF2": {"on_each_member's_sign": {"agree": 3, "disagree": 0}, "on_each_pair's_order": {"agree": 2, "disagree": 0, "too_close_to_tell": 1}, "mean_difference": 0.103, "mean_absolute_difference_as_percent_of_the_mean_size": 6.9, "mean_absolute_difference_in_changes_between_members_as_percent_of_their_mean_size": 29.3}, "optB88-vdW against rev-vdW-DF2": {"on_each_member's_sign": {"agree": 3, "disagree": 0}, "on_each_pair's_order": {"agree": 3, "disagree": 0}, "mean_difference": 0.0267, "mean_absolute_difference_as_percent_of_the_mean_size": 5.8, "mean_absolute_difference_in_changes_between_members_as_percent_of_their_mean_size": 53.7}, "RPBE against rev-vdW-DF2": {"on_each_member's_sign": {"agree": 3, "disagree": 0}, "on_each_pair's_order": {"agree": 3, "disagree": 0}, "mean_difference": 0.193, "mean_absolute_difference_as_percent_of_the_mean_size": 14.7, "mean_absolute_difference_in_changes_between_members_as_percent_of_their_mean_size": 109.8}}}]}